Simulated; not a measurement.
{"material": "amorphous SiO₂/largely crystalline HfO₂ with an oxide layer of Be, at 3.6×10¹⁴ cations/cm²", "family": "thinner and thicker dipole layers between amorphous silica and largely crystalline hafnia", "design": {"dopant": "Be", "codopant": null, "share": 50, "cations": 4}, "added_cations_1e14_per_cm2": {"Be": 3.63}, "method": "Learned potentials made this structure. NEP89 quenched the two films, and PET-MAD relaxed them, and then, with every mass set to 25 u, melted the middle of the stack at 5000 K, held it at 3200 K for 4.5 ps, cooled it to 1400 K in 9 ps and then to 100 K, and relaxed it. r²SCAN at 500 eV (PAW, Γ point, dipole correction) then relaxed it for up to 12 steps, towards 0.12 eV/Å. Atoms tagged 0 stayed where the potentials put them, and those tagged 2 moved as one body. The undoped stacks' and crystalline oxides' values were calculated beforehand in the DFT code, with the same PAW files. A threshold shift is the vacuum step of a blank, which is the same stack with a layer of HfO₂, less this stack's. The blank's layer has as many cations as this one. What HSE06 adds to the blank is taken from a blank with eight. No cell was tested for whether bonds still join the silica to the hafnia.", "check_against_measurements": "At this dose the method failed its check. With La, Al and Y, mean shifts from the blank were 0.165 V off, where predicting no shift gives 0.166, though the three came out in the measured order. From the stack with no layer, which wasn't the check's zero, they were 0.05 V off. The measured values were interpolated or scaled from other doses, and the other elements and quantities are unchecked at this one. No measured shift was compared for Be.", "limits": "There is no silicon channel, gate metal or fixed charge, and the layer was put at the interface by hand. The potentials have no explicit long-range electrostatics. PET-MAD's energies favour large dipoles more than r²SCAN's do, so it probably exaggerates differences between layers. The slab's free faces can set its gap. The melt's height is fixed by an assumed volume for each oxide, which the added thickness mostly repeats.", "note": "This is one small glass. Its step scatters from glass to glass by 0.6 to 1.2 V, depending on the layer, so only the mean of many is a prediction. A state's shares are as the DFT code divides it among the atoms, and another division would give other shares.", "zero_of_the_shifts": "The blank only adds HfO₂ to HfO₂, which should shift nothing, yet its vacuum step lies 0.21 ± 0.05 V from that of the stack with no layer, for an unknown cause. So the zero of these shifts is unsure by about that much, and those from the blank were mostly more negative than the measured ones.", "threshold_shift_of_all_cells_V": {"mean": 0.007, "standard_error": 0.064, "cells": 128, "mean_from_the_stack_with_no_layer": 0.22}, "r2SCAN": {"vacuum_step_hafnia_less_silica_eV": -0.748, "slab_gap_eV": 4.386, "highest_filled_state_shares": {"O": 0.94, "Si": 0.0, "Hf": 0.06, "Be": 0.0}, "lowest_empty_state_shares": {"O": 0.4, "Si": 0.0, "Hf": 0.6, "Be": 0.0}, "threshold_shift_V": -0.44, "largest_force_left_eV_per_angstrom": 0.099, "dopants": {"Be": {"effective_coordination_number": 2.9, "oxygen_bond_angstrom": 1.563, "share_of_its_oxygens_on_Si": 0.58, "share_of_its_oxygens_on_Hf": 0.67}}, "Si_O_Si_bridges": 43, "oxygens_on_one_Si": 10, "O_O_bonds": 0}, "structure_from_the_learned_potentials": {"cell_angstrom": [10.5, 10.5, 27.0], "elements": "O O O O O O Si O O O O O Si Si O O Si O O Si O O Si Si O O O Si O Si Si O O O O O Si O O O Si O O Si Si Si O Si Si Si Si Si O O Si Si O O O O O Si O O Si O O O O O O O Hf O Hf Hf O Hf Hf Hf O Hf O O O O O O O Hf Hf O Hf Hf O O O O Hf O O O Hf O O O O Hf O O O O O Hf O O O Hf Hf Hf O Hf O O O Hf Hf O O O O O O O O O O Hf Hf O O O Hf O Be Be O Be Be O O O", "tags": "11011101000011110100001111110101011001101010001011111001111110011000000121112121222212212121211121221121211211122111211112222122112212222121112211111111", "positions_angstrom": [[7.358, 10.068, 15.315], [1.958, 9.195, 11.433], [5.738, 10.232, 6.2], [6.48, 4.962, 15.157], [3.601, 3.102, 11.679], [4.146, 8.914, 12.664], [6.43, 6.566, 7.428], [0.085, 5.127, 11.236], [1.25, 0.537, 7.313], [0.655, 1.933, 5.193], [3.642, 8.702, 6.638], [6.142, 5.999, 8.95], [7.336, 2.785, 10.487], [4.812, 6.319, 9.795], [10.04, 1.36, 9.007], [7.732, 1.561, 13.524], [0.728, 7.141, 7.829], [2.163, 1.735, 9.445], [9.621, 7.134, 5.282], [8.644, 1.46, 8.167], [10.139, 5.967, 7.587], [3.02, 0.403, 5.52], [4.577, 3.616, 10.512], [8.424, 0.341, 14.374], [6.905, 7.497, 15.913], [6.791, 1.391, 11.109], [4.503, 10.378, 14.963], [3.602, 2.236, 13.06], [0.461, 9.756, 5.087], [4.258, 7.26, 12.572], [0.999, 1.764, 8.35], [3.936, 4.977, 9.944], [2.16, 6.698, 7.177], [0.668, 7.168, 9.503], [7.663, 2.511, 8.939], [4.944, 6.432, 6.714], [1.363, 0.512, 5.697], [6.16, 3.875, 10.845], [8.054, 7.548, 13.339], [7.773, 0.113, 7.941], [3.7, 1.193, 9.373], [8.379, 9.39, 5.771], [8.902, 1.746, 18.121], [7.14, 9.61, 6.828], [4.124, 10.233, 6.577], [3.674, 7.267, 7.349], [1.437, 0.95, 15.461], [10.28, 2.947, 6.177], [10.217, 6.646, 10.719], [9.574, 4.199, 12.137], [1.593, 8.046, 12.544], [6.447, 1.056, 12.648], [10.302, 3.273, 13.268], [0.056, 8.493, 7.234], [9.87, 8.713, 5.781], [3.267, 10.044, 11.844], [8.631, 6.834, 10.7], [0.049, 7.622, 12.125], [4.634, 2.491, 9.357], [2.797, 2.95, 14.185], [8.55, 5.258, 12.874], [9.252, 5.818, 6.23], [8.962, 2.128, 6.715], [5.144, 6.863, 11.276], [9.879, 2.947, 14.809], [9.746, 4.379, 5.586], [3.961, 7.389, 8.944], [6.796, 8.162, 7.491], [7.65, 5.815, 6.636], [4.055, 0.388, 8.071], [0.745, 3.134, 7.493], [4.027, 0.187, 10.596], [5.244, 6.782, 20.382], [6.53, 2.372, 16.09], [5.817, 8.932, 14.505], [8.213, 6.09, 14.872], [5.243, 2.898, 21.856], [7.263, 8.49, 17.748], [3.493, 4.194, 21.486], [5.003, 0.939, 16.7], [1.744, 2.899, 21.858], [6.995, 9.446, 21.483], [10.494, 0.416, 20.097], [6.993, 2.945, 19.901], [2.688, 6.82, 12.415], [5.246, 8.151, 21.854], [5.243, 0.091, 21.908], [1.756, 4.381, 18.28], [3.492, 2.944, 19.901], [2.483, 9.839, 15.316], [3.494, 9.445, 21.483], [0.936, 9.247, 16.644], [6.991, 4.195, 21.486], [10.396, 7.709, 17.518], [4.016, 7.959, 15.909], [3.48, 5.16, 16.377], [3.494, 0.417, 20.094], [5.315, 1.996, 18.365], [8.742, 6.781, 20.384], [10.497, 8.195, 19.897], [9.371, 9.871, 13.533], [8.774, 4.357, 17.796], [10.494, 9.442, 21.485], [1.134, 1.605, 18.148], [3.495, 5.667, 20.097], [8.712, 3.264, 11.169], [1.585, 8.626, 14.013], [1.743, 6.781, 20.381], [8.58, 3.87, 15.08], [9.778, 6.715, 15.861], [2.906, 0.729, 12.871], [8.744, 8.15, 21.855], [8.743, 0.092, 21.913], [7.155, 3.23, 17.867], [9.087, 9.422, 17.517], [5.611, 4.579, 17.714], [10.494, 2.942, 19.904], [0.079, 3.499, 17.944], [10.433, 0.52, 17.034], [3.63, 3.802, 17.834], [3.284, 10.201, 17.234], [5.245, 1.532, 20.383], [3.495, 8.194, 19.899], [1.743, 5.34, 21.909], [5.243, 5.341, 21.91], [5.129, 6.085, 16.237], [1.743, 1.531, 20.385], [8.745, 2.9, 21.858], [3.417, 2.324, 16.555], [5.237, 7.161, 18.141], [8.74, 5.34, 21.912], [6.992, 5.667, 20.096], [1.808, 7.256, 18.2], [6.997, 8.195, 19.898], [1.743, 8.149, 21.852], [6.996, 0.419, 20.095], [1.744, 0.09, 21.911], [3.532, 8.336, 17.825], [10.492, 4.195, 21.488], [0.55, 3.242, 15.888], [5.802, 9.807, 17.593], [8.645, 7.026, 18.319], [8.746, 1.532, 20.387], [10.491, 5.667, 20.098], [9.264, 8.481, 13.05], [2.168, 2.404, 15.484], [5.212, 1.937, 13.232], [7.022, 3.5, 15.151], [8.095, 6.56, 12.103], [6.382, 9.973, 12.871], [9.425, 1.362, 15.27], [5.164, 6.972, 13.861]]}, "structure_after_r2SCAN": {"cell_angstrom": [10.5, 10.5, 27.0], "elements": "O O O O O O Si O O O O O Si Si O O Si O O Si O O Si Si O O O Si O Si Si O O O O O Si O O O Si O O Si Si Si O Si Si Si Si Si O O Si Si O O O O O Si O O Si O O O O O O O Hf O Hf Hf O Hf Hf Hf O Hf O O O O O O O Hf Hf O Hf Hf O O O O Hf O O O Hf O O O O Hf O O O O O Hf O O O Hf Hf Hf O Hf O O O Hf Hf O O O O O O O O O O Hf Hf O O O Hf O Be Be O Be Be O O O", "tags": "11011101000011110100001111110101011001101010001011111001111110011000000121112121222212212121211121221121211211122111211112222122112212222121112211111111", "positions_angstrom": [[7.971, 10.222, 15.565], [2.232, 9.413, 11.569], [5.738, 10.232, 6.2], [7.034, 5.2, 15.411], [3.893, 3.084, 11.75], [4.584, 9.23, 12.53], [6.43, 6.566, 7.428], [0.355, 5.241, 11.341], [1.25, 0.537, 7.313], [0.655, 1.933, 5.193], [3.642, 8.702, 6.638], [6.142, 5.999, 8.95], [7.595, 2.835, 10.596], [4.895, 6.435, 9.858], [10.054, 1.322, 8.991], [8.169, 1.687, 13.704], [0.728, 7.141, 7.829], [2.199, 1.806, 9.398], [9.621, 7.134, 5.282], [8.644, 1.46, 8.167], [10.139, 5.967, 7.587], [3.02, 0.403, 5.52], [4.766, 3.678, 10.546], [8.948, 0.499, 14.528], [7.515, 7.676, 16.187], [7.21, 1.418, 11.277], [5.051, 10.574, 15.141], [4.033, 2.353, 13.186], [0.461, 9.756, 5.087], [4.764, 7.611, 12.558], [0.999, 1.764, 8.35], [4.086, 5.096, 10.212], [2.16, 6.698, 7.177], [0.766, 7.22, 9.499], [7.782, 2.541, 9.022], [4.944, 6.432, 6.714], [1.363, 0.512, 5.697], [6.351, 3.852, 10.865], [8.649, 7.699, 13.651], [7.773, 0.113, 7.941], [3.758, 1.341, 9.309], [8.379, 9.39, 5.771], [9.488, 2.076, 18.313], [7.14, 9.61, 6.828], [4.124, 10.233, 6.577], [3.674, 7.267, 7.349], [2.013, 1.203, 15.61], [10.28, 2.947, 6.177], [10.508, 6.78, 10.876], [9.853, 4.317, 12.26], [2.041, 8.216, 12.676], [6.895, 1.126, 12.835], [10.661, 3.396, 13.361], [0.056, 8.493, 7.234], [9.87, 8.713, 5.781], [3.547, 10.285, 11.895], [8.94, 7.042, 11.002], [0.511, 7.721, 12.266], [4.645, 2.68, 9.267], [3.344, 3.15, 14.334], [8.901, 5.367, 13.09], [9.252, 5.818, 6.23], [8.962, 2.128, 6.715], [5.462, 7.134, 11.183], [10.384, 3.124, 14.948], [9.746, 4.379, 5.586], [3.961, 7.389, 8.944], [6.796, 8.162, 7.491], [7.65, 5.815, 6.636], [4.055, 0.388, 8.071], [0.745, 3.134, 7.493], [4.161, 0.476, 10.602], [5.87, 7.137, 20.595], [7.052, 2.61, 16.275], [6.378, 9.066, 14.821], [8.823, 6.284, 15.161], [5.87, 3.253, 22.068], [7.901, 8.809, 17.963], [4.12, 4.549, 21.698], [5.51, 1.19, 16.884], [2.37, 3.254, 22.07], [7.621, 9.8, 21.696], [11.12, 0.77, 20.31], [7.62, 3.299, 20.114], [3.202, 7.075, 12.511], [5.872, 8.505, 22.066], [5.87, 0.446, 22.12], [2.302, 4.674, 18.446], [4.118, 3.298, 20.113], [3.01, 10.078, 15.406], [4.12, 9.8, 21.696], [1.46, 9.521, 16.726], [7.618, 4.549, 21.698], [11.036, 8.01, 17.714], [4.743, 8.15, 16.132], [4.089, 5.445, 16.637], [4.12, 0.771, 20.306], [5.922, 2.198, 18.558], [9.368, 7.136, 20.596], [11.124, 8.55, 20.11], [9.895, 10.056, 13.652], [9.319, 4.66, 17.96], [11.12, 9.797, 21.697], [1.7, 1.903, 18.311], [4.121, 6.022, 20.309], [8.94, 3.436, 11.266], [2.102, 8.796, 14.151], [2.37, 7.135, 20.594], [9.111, 4.052, 15.303], [10.402, 6.941, 16.103], [3.275, 0.868, 13.071], [9.37, 8.504, 22.067], [9.37, 0.446, 22.125], [7.762, 3.446, 18.06], [9.707, 9.748, 17.757], [6.172, 4.796, 18.038], [11.121, 3.297, 20.116], [0.628, 3.783, 18.116], [11.03, 0.806, 17.178], [4.164, 4.059, 18.045], [3.794, 10.46, 17.353], [5.871, 1.886, 20.595], [4.121, 8.549, 20.111], [2.37, 5.695, 22.121], [5.87, 5.695, 22.123], [5.795, 6.272, 16.632], [2.37, 1.886, 20.598], [9.371, 3.255, 22.071], [3.967, 2.596, 16.744], [5.901, 7.434, 18.427], [9.366, 5.695, 22.124], [7.619, 6.022, 20.308], [2.452, 7.637, 18.397], [7.624, 8.55, 20.11], [2.37, 8.504, 22.065], [7.622, 0.774, 20.308], [2.371, 0.445, 22.123], [4.239, 8.671, 18.026], [11.119, 4.549, 21.7], [1.058, 3.448, 16.026], [6.279, 9.99, 17.772], [9.263, 7.365, 18.53], [9.372, 1.887, 20.599], [11.118, 6.022, 20.31], [9.794, 8.64, 13.228], [2.735, 2.644, 15.649], [5.633, 2.026, 13.314], [7.552, 3.738, 15.353], [8.495, 6.729, 12.419], [6.892, 10.058, 13.145], [9.961, 1.545, 15.396], [5.747, 7.363, 13.792]]}, "run_times": ["melt and quench of 2 cells with the learned potential PET-MAD, 64 runs (152 atoms): 2,042 to 4,110 s each on 4 vCPUs (AMD EPYC, Intel Xeon).", "r²SCAN relaxation, 128 runs (152 atoms): 95 to 919 s each on 16 vCPUs (AMD EPYC, Intel Xeon).", "HSE06 single point, 4 runs (152 atoms): 384 to 696 s each on 16 vCPUs (AMD EPYC, Intel Xeon)."]}